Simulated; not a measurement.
{"formula": "Gd4PdGa12", "space_group": "Im-3m", "property": "relaxed structure and formation energy", "method": {"name": "r²SCAN", "program": "dft", "known_error": "On alloys and other crystals with few anions or none in our tests, it missed measured formation enthalpies by 0.05 eV per atom and volumes by 1.5% on average. Its competing phases and elements may have used any of our builds. Put on one zero, their energies agreed within 0.13 meV per atom in nine of ten, but about one magnetic run in fifty ended in another state."}, "notes": ["A learned potential took the relaxation's first steps, and DFT finished it. No distortion of lower symmetry was looked for, except any that an order of spins or orbitals brings, so the crystal may be unstable against one.", "The hull is built from a list of measured and predicted phases of these elements, in the same method. Most of those were relaxed by a learned potential and then loosely by DFT, which in a few left the potential's cell as it was.", "In our tests the cohesive energies of 22 transition metals missed by 0.4 eV per atom on average, and a compound carries its elements' errors in proportion.", "The states at the Fermi level are averaged over about 0.1 eV.", "A label such as Ga1 counts that element's sites, in the structure's order.", "Our list of phases has no other structure of this formula, so none was compared.", "r²SCAN can choose the wrong magnetic order in a metal."], "structure": {"cell": {"a": 8.617}, "sites": [["Gd", "8c", 0.25, 0.25, 0.25], ["Pd", "2a", 0, 0, 0], ["Ga", "12d", 0.25, 0, 0.5], ["Ga", "12e", 0.2977, 0, 0]], "relaxed_in": "r²SCAN", "before_relaxation": {"source": "a calculated one from the Materials Project", "space_group": "Im-3m", "cell": {"a": 8.618}, "sites": [["Gd", "8c", 0.25, 0.25, 0.25], ["Pd", "2a", 0, 0, 0], ["Ga", "12d", 0.25, 0, 0.5], ["Ga", "12e", 0.2971, 0, 0]]}}, "values": {"formation_energy_eV_per_atom": -0.629, "energy_above_hull_meV_per_atom": 0, "cohesive_energy_eV_per_atom": 3.82, "band_gap_eV": 0.0, "states_at_fermi_level_per_eV_per_atom": 0.19, "unenhanced_sommerfeld_coefficient_mJ_per_K2_per_mol_of_atoms": 0.46, "density_g_per_cm3": 8.16, "volume_Å3_per_atom": 18.82, "magnetic_order": "antiferromagnetic", "kind_of_order_is_decided_in_this_method": true, "net_moment_μB_per_formula_unit": 0.0, "dimensions_of_bonding": 3, "is_polar": false, "nearest_neighbours_Å": {"Pd–Ga": 2.57, "Ga–Ga": 2.77, "Gd–Ga": 3.05}, "neighbours": {"Gd": "12 Ga (6 at 3.05 and 6 at 3.07 Å) [cuboctahedron]", "Pd": "6 Ga at 2.57 Å [octahedron]", "Ga1": "8 Ga (4 at 2.77 and 4 at 3.05 Å) and 4 Gd at 3.05 Å [cuboctahedron]", "Ga2": "1 Pd at 2.57 Å, 4 Ga at 2.77 Å and 4 Gd at 3.07 Å"}, "shortest_distances_of_other_pairs_Å": {"Gd–Pd": 3.73}, "lowest_mixture_of_other_formulas": [{"formula": "GdGa3", "space_group": "P6_3/mmc", "share_of_atoms": 0.588, "formation_energy_eV_per_atom": -0.574, "structure_is_from": "the Materials Project"}, {"formula": "Gd3Pd2Ga9", "space_group": "Immm", "share_of_atoms": 0.412, "formation_energy_eV_per_atom": -0.694, "structure_is_by_analogy": true}], "energy_above_that_mixture_meV_per_atom": -6}, "notes_on_the_results": {"notes": ["The formation energy is relative to ferromagnetic hcp Gd, fcc Pd (ferromagnetic in r²SCAN, unlike the real metal; the moments lower that metal by about 10 meV per Pd atom) and α-Ga.", "The relaxed crystal is itself among the listed phases, one from the Materials Project, and the Materials Project or the COD lists a sample in its space group."]}, "run_times": {"relaxation_and_ground_state": ["r²SCAN single point, 2 runs (17 atoms, spin-polarised): 12 s (3×3×3 k-mesh) and 25 s (6×6×6 k-mesh, light settings) on 4 vCPUs (Intel Xeon).", "r²SCAN single point, 7 runs (spin-polarised): from 17 s (17 atoms, 7×7×7 k-mesh) to 53 s (34 atoms, 108 k-points, light settings) on 16 vCPUs (Intel Xeon), summing to 4.0 min.", "r²SCAN relaxation (17 atoms, 5×5×5 k-mesh, spin-polarised, 5 steps): 28 s on 16 vCPUs (Intel Xeon).", "r²SCAN single point with band energies (17 atoms, 7×7×7 k-mesh, bands at 153 k-points, spin-polarised): 99 s on 16 vCPUs (Intel Xeon).", "Together these used 1.7 vCPU-hours."]}}